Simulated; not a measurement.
{"formula": "Ba2MgF6", "space_group": "P2_1/c", "property": "Bader charges", "method": {"name": "r²SCAN, with Bader's analysis of the density", "program": "our DFT code", "known_error": "In our tests on over 100 crystals, our DFT code's and VASP's mean charges of an element differed by 0.01 e in the median, and by about 0.3 e at most, in perchlorates, where our DFT code's match a calculation with all the electrons."}, "notes": ["A Bader charge is not an oxidation state: in a salt it's usually smaller, and in an alloy it also counts how the atoms share the space.", "Our own script averages the atoms' charges, and gives any maximum of the density on a bond between two like atoms of a non-metal or metalloid to those atoms.", "The remaining notes are on the crystal's structure and ground state.", "The gap of a halide in r²SCAN is typically 25 to 35% too narrow, by our tests."], "caution": "The crystal's structure or ground state is in some doubt; see the notes after the results.", "structure": {"cell": {"a": 5.588, "b": 6.8, "c": 9.452, "beta": 121.46}, "sites": [["Ba", "4e", 0.2806, 0.0923, 0.7374], ["Mg", "2a", 0, 0, 0], ["F", "4e", 0.1377, 0.0397, 0.2357], ["F", "4e", 0.1961, 0.7368, 0.0566], ["F", "4e", 0.336, 0.1414, 0.0378]], "relaxed_in": "r²SCAN", "starting_structure": "a calculated one from the Alexandria database"}, "values": {"mean_charges_e": {"Ba": 1.73, "Mg": 1.78, "F": -0.87}, "mean_basin_volumes_Å3": {"Ba": 24.2, "Mg": 4.3, "F": 16.3}}, "ground_state": {"method": "r²SCAN", "program": "our DFT code", "energy_above_hull_meV_per_atom": 51, "magnetic_order": "none"}, "notes_on_the_results": {"notes": ["The remaining notes are on the crystal's structure and ground state.", "Another structure of this formula, one from Alexandria in space group I4/mmm, lies 44 meV per atom below the crystal."]}, "run_times": {"this_property": ["Our DFT code, r²SCAN single point with Bader charges (18 atoms, 126 k-points): 8 s on 16 vCPUs (AMD EPYC)."]}}